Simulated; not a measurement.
{"material": "amorphous SiO₂/largely crystalline HfO₂ with an oxide layer of 75% Ti and 25% Ho", "family": "dipole layers between amorphous silica and largely crystalline hafnia", "design": {"dopant": "Ho", "codopant": "Ti", "share": 75}, "added_cations_1e14_per_cm2": {"Ho": 1.81, "Ti": 5.44}, "method": "Learned potentials made this structure. NEP89 quenched the two films, and PET-MAD relaxed them, and then, with every mass set to 25 u, melted the middle of the stack at 5000 K, held it at 3200 K for 4.5 ps, cooled it to 1400 K in 9 ps and then to 100 K, and relaxed it. r²SCAN in our DFT code at 500 eV (PAW, Γ point, dipole correction) then relaxed it for up to 12 steps, towards 0.12 eV/Å. Atoms tagged 0 stayed where the potentials put them, and those tagged 2 moved as one body. The undoped stacks' and crystalline oxides' values were calculated beforehand in our DFT code, with the same PAW files. A threshold shift is the vacuum step of a blank, which is the same stack with a layer of HfO₂, less this stack's. The learned potential is poor for open 4f shells, so it melted Y in place of Ho, and only the DFT relaxation tells the two apart. There Ho is trivalent, with its 4f electrons held in the core, so their levels are left out of the gap.", "check_against_measurements": "This method missed its check: for six elements, differences between mean shifts were 0.32 V off, where 0.25 was allowed and predicting no change gives 0.44. That supports a large change's direction, and not its size. The other quantities are unchecked. No measured shift was compared for Ho. Measured with Ti alone, in other stacks: about +0.25 V for 1 nm of its oxide (Maeng et al., Applied Physics Letters 96, 082905, 2010).", "limits": "There is no silicon channel, gate metal or fixed charge, and the layer was put at the interface by hand. The potentials have no explicit long-range electrostatics. PET-MAD's energies favour large dipoles more than r²SCAN's do, so it probably exaggerates differences between layers. The slab's free faces can set its gap. The melt's height is fixed by an assumed volume for each oxide, which the added thickness mostly repeats.", "note": "This is one small glass. Its step scatters from glass to glass by 0.6 to 1.2 V, depending on the layer, so only the mean of many is a prediction. A state's shares are as our DFT code divides it among the atoms, and another division would give other shares.", "caution": "Some of these results are doubtful; see the notes after them.", "zero_of_the_shifts": "The blank only adds HfO₂ to HfO₂, which should shift nothing, yet its vacuum step lies 0.26 ± 0.05 V from that of the stack with no layer, for an unknown cause. So the zero of these shifts is unsure by about that much, and those from the blank were mostly more negative than the measured ones. This layer's mean shift is negative from the blank and positive from the stack with no layer, so the calculation doesn't show which way it moves a threshold.", "threshold_shift_of_all_cells_V": {"mean": -0.212, "standard_error": 0.063, "cells": 127, "mean_from_the_stack_with_no_layer": 0.057}, "r2SCAN": {"vacuum_step_hafnia_less_silica_eV": -1.168, "slab_gap_eV": 2.82, "highest_filled_state_shares": {"O": 0.94, "Si": 0.01, "Hf": 0.03, "Ti": 0.0, "Ho": 0.01}, "lowest_empty_state_shares": {"O": 0.19, "Si": 0.02, "Hf": 0.01, "Ti": 0.79, "Ho": 0.0}, "threshold_shift_V": -0.121, "largest_force_left_eV_per_angstrom": 0.09, "dopants": {"Ho": {"effective_coordination_number": 6.07, "oxygen_bond_angstrom": 2.276, "share_of_its_oxygens_on_Si": 0.08, "share_of_its_oxygens_on_Hf": 0.85}, "Ti": {"effective_coordination_number": 4.02, "oxygen_bond_angstrom": 1.836, "share_of_its_oxygens_on_Si": 0.67, "share_of_its_oxygens_on_Hf": 0.33}}, "Si_O_Si_bridges": 38, "oxygens_on_one_Si": 20, "O_O_bonds": 0}, "structure_from_the_learned_potentials": {"cell_angstrom": [10.5, 10.5, 29.0], "elements": "O O O Si O Si Si Si Si O O O Si O O Si O O Si O Si O O Si O Si O Si O Si O O O O O Si O O Si O Si O O O O O O Si O O O O O O O Si O Si Si Si Si O Si O O O O O Si O O O O Hf O Hf Hf O O O O O O O O O Hf Hf O O O Hf O Hf O O O O Hf O Hf O O O Hf O Hf Hf O O O O Hf Hf Hf O Hf Hf O Hf O O O Hf Hf Hf O O O Hf O Hf O O O O O O O O Hf O O O O Ti O O Ti O O O O Ti Ti Ho O O Ho O O Ti O O O Ti O", "tags": "10100111100101111100001100001000111111010101001000010001111010110101010022122122122221112121112222212211211121221221111211112212122111212111122211111111111111111111111", "positions_angstrom": [[2.381, 7.667, 10.589], [8.64, 5.703, 7.599], [2.374, 9.822, 9.174], [5.654, 4.928, 6.789], [6.681, 10.021, 8.899], [5.934, 0.962, 9.219], [1.419, 3.325, 14.99], [4.72, 6.228, 12.635], [1.366, 4.648, 9.271], [6.353, 4.644, 8.236], [8.553, 8.902, 7.481], [9.256, 1.994, 11.001], [1.719, 0.686, 8.58], [6.338, 8.82, 11.902], [3.169, 5.743, 12.556], [0.186, 9.649, 13.206], [4.482, 0.657, 9.883], [0.35, 0.071, 11.902], [2.967, 1.622, 6.011], [2.766, 3.223, 5.7], [8.082, 9.222, 8.978], [2.188, 3.916, 8.069], [7.449, 7.874, 9.744], [10.144, 0.698, 10.603], [8.873, 7.211, 5.452], [7.969, 4.474, 8.446], [9.904, 9.843, 5.44], [2.728, 4.519, 6.654], [9.414, 4.255, 12.306], [0.227, 0.651, 5.981], [0.451, 7.987, 6.822], [4.494, 1.259, 5.518], [7.279, 2.531, 13.086], [9.216, 10.067, 9.821], [8.137, 4.334, 10.036], [3.11, 8.396, 9.336], [0.912, 1.327, 9.8], [9.922, 6.026, 14.32], [8.563, 2.838, 6.058], [2.023, 3.513, 13.477], [8.208, 5.837, 6.028], [6.616, 1.884, 10.412], [2.876, 1.287, 7.605], [5.215, 0.965, 12.401], [8.455, 3.114, 7.672], [5.592, 3.574, 5.924], [2.367, 4.581, 10.53], [9.53, 8.482, 6.268], [0.432, 0.506, 7.597], [6.58, 5.996, 5.981], [1.726, 0.815, 5.319], [2.237, 2.238, 15.841], [4.114, 5.325, 6.915], [0.811, 6.047, 8.608], [7.326, 1.817, 5.643], [6.015, 7.853, 10.536], [4.93, 3.424, 11.852], [3.872, 0.748, 11.383], [9.492, 5.827, 12.778], [1.43, 6.865, 7.356], [6.13, 2.314, 11.961], [1.761, 5.754, 6.205], [9.362, 3.596, 10.818], [0.063, 3.878, 9.791], [8.563, 4.352, 5.372], [5.52, 6.462, 11.23], [5.712, 1.647, 7.756], [4.721, 8.349, 9.655], [5.797, 2.002, 6.186], [7.553, 4.166, 15.561], [2.737, 7.598, 7.986], [9.898, 2.016, 5.677], [8.193, 3.088, 21.868], [9.667, 10.087, 23.252], [4.411, 8.554, 19.566], [9.669, 3.087, 23.252], [1.83, 8.336, 22.149], [1.695, 8.234, 20.001], [0.463, 4.835, 23.62], [2.943, 6.586, 21.865], [0.46, 8.353, 16.136], [5.664, 6.588, 21.671], [8.522, 1.338, 23.681], [3.271, 4.837, 23.679], [8.191, 6.59, 21.868], [2.809, 1.917, 11.497], [5.496, 2.831, 19.505], [7.634, 8.172, 13.714], [0.462, 8.337, 23.623], [1.403, 3.473, 17.99], [5.663, 10.087, 21.671], [2.991, 8.164, 18.224], [9.617, 6.032, 17.514], [5.648, 6.756, 19.563], [0.416, 3.086, 21.664], [5.711, 1.336, 23.628], [2.945, 3.087, 21.864], [8.522, 8.339, 23.681], [4.417, 3.086, 23.255], [1.203, 1.388, 19.862], [7.08, 1.338, 22.156], [3.27, 1.338, 23.678], [0.215, 6.39, 11.84], [6.664, 6.95, 15.155], [7.082, 4.838, 22.154], [3.922, 6.242, 18.695], [2.93, 4.858, 17.565], [0.444, 9.853, 19.457], [0.414, 10.086, 21.665], [4.439, 1.038, 19.236], [0.414, 6.587, 21.666], [8.523, 4.84, 23.68], [6.31, 8.434, 16.57], [7.078, 8.338, 22.158], [1.832, 4.835, 22.149], [6.472, 4.82, 19.879], [0.184, 6.553, 19.477], [7.971, 1.322, 17.822], [9.178, 2.746, 18.486], [4.414, 10.086, 23.255], [6.864, 8.342, 20.106], [3.892, 3.424, 18.558], [9.455, 4.971, 19.823], [0.302, 6.377, 16.058], [1.831, 1.337, 22.148], [9.667, 6.587, 23.252], [6.623, 2.865, 17.879], [5.711, 4.836, 23.625], [6.734, 10.075, 17.78], [4.414, 6.586, 23.255], [5.666, 3.086, 21.67], [5.763, 10.048, 19.598], [8.213, 1.473, 15.817], [6.048, 9.455, 14.531], [3.269, 8.337, 23.677], [4.46, 7.686, 13.321], [0.462, 1.338, 23.62], [6.989, 1.266, 19.964], [4.365, 8.511, 16.8], [9.737, 8.294, 19.41], [0.278, 3.346, 19.591], [2.942, 10.087, 21.865], [8.191, 10.088, 21.868], [5.71, 8.337, 23.63], [1.329, 8.47, 13.239], [9.862, 9.738, 16.071], [1.947, 9.917, 18.063], [6.654, 6.812, 17.808], [1.826, 7.101, 12.151], [8.312, 8.859, 15.645], [5.498, 5.195, 13.583], [10.26, 3.113, 14.854], [0.121, 0.013, 14.581], [8.445, 2.82, 14.643], [4.98, 9.4, 13.067], [2.588, 1.592, 17.931], [1.66, 4.842, 15.74], [1.636, 6.597, 17.767], [7.995, 4.723, 18.166], [9.229, 8.981, 13.037], [3.448, 9.854, 12.059], [3.05, 3.668, 11.976], [4.537, 4.988, 16.263], [8.061, 6.545, 12.642], [1.554, 4.947, 20.069], [6.0, 5.234, 15.297], [9.723, 0.067, 17.789]]}, "structure_after_r2SCAN": {"cell_angstrom": [10.5, 10.5, 29.0], "elements": "O O O Si O Si Si Si Si O O O Si O O Si O O Si O Si O O Si O Si O Si O Si O O O O O Si O O Si O Si O O O O O O Si O O O O O O O Si O Si Si Si Si O Si O O O O O Si O O O O Hf O Hf Hf O O O O O O O O O Hf Hf O O O Hf O Hf O O O O Hf O Hf O O O Hf O Hf Hf O O O O Hf Hf Hf O Hf Hf O Hf O O O Hf Hf Hf O O O Hf O Hf O O O O O O O O Hf O O O O Ti O O Ti O O O O Ti Ti Ho O O Ho O O Ti O O O Ti O", "tags": "10100111100101111100001100001000111111010101001000010001111010110101010022122122122221112121112222212211211121221221111211112212122111212111122211111111111111111111111", "positions_angstrom": [[2.438, 7.669, 10.582], [8.64, 5.703, 7.599], [2.364, 9.825, 9.18], [5.654, 4.928, 6.789], [6.681, 10.021, 8.899], [5.94, 0.958, 9.206], [1.478, 3.331, 14.879], [4.774, 6.235, 12.603], [1.37, 4.659, 9.265], [6.353, 4.644, 8.236], [8.553, 8.902, 7.481], [9.281, 1.964, 11.018], [1.719, 0.686, 8.58], [6.331, 8.864, 11.82], [3.226, 5.748, 12.567], [0.27, 9.593, 13.082], [4.499, 0.633, 9.87], [0.473, 0.024, 11.792], [2.967, 1.622, 6.011], [2.766, 3.223, 5.7], [8.082, 9.222, 8.978], [2.188, 3.916, 8.069], [7.452, 7.863, 9.707], [10.173, 0.686, 10.569], [8.873, 7.211, 5.452], [7.969, 4.474, 8.446], [9.904, 9.843, 5.44], [2.728, 4.519, 6.654], [9.406, 4.236, 12.297], [0.227, 0.651, 5.981], [0.451, 7.987, 6.822], [4.494, 1.259, 5.518], [7.299, 2.584, 13.005], [9.222, 10.064, 9.809], [8.163, 4.31, 10.027], [3.122, 8.408, 9.318], [0.909, 1.37, 9.764], [9.968, 6.091, 14.16], [8.563, 2.838, 6.058], [2.018, 3.535, 13.345], [8.208, 5.837, 6.028], [6.635, 1.892, 10.371], [2.876, 1.287, 7.605], [5.226, 1.011, 12.368], [8.455, 3.114, 7.672], [5.592, 3.574, 5.924], [2.392, 4.704, 10.506], [9.53, 8.482, 6.268], [0.432, 0.506, 7.597], [6.58, 5.996, 5.981], [1.726, 0.815, 5.319], [2.349, 2.234, 15.664], [4.114, 5.325, 6.915], [0.811, 6.047, 8.608], [7.326, 1.817, 5.643], [6.011, 7.873, 10.484], [4.959, 3.468, 11.774], [3.886, 0.77, 11.362], [9.487, 5.844, 12.642], [1.43, 6.865, 7.356], [6.143, 2.346, 11.905], [1.761, 5.754, 6.205], [9.38, 3.565, 10.811], [0.099, 3.863, 9.814], [8.563, 4.352, 5.372], [5.508, 6.484, 11.168], [5.712, 1.647, 7.756], [4.733, 8.368, 9.589], [5.797, 2.002, 6.186], [7.666, 4.238, 15.47], [2.737, 7.598, 7.986], [9.898, 2.016, 5.677], [8.259, 3.104, 21.646], [9.733, 10.103, 23.03], [4.483, 8.58, 19.357], [9.735, 3.103, 23.03], [1.896, 8.353, 21.927], [1.771, 8.255, 19.784], [0.529, 4.851, 23.398], [3.009, 6.603, 21.643], [0.562, 8.361, 16.013], [5.73, 6.605, 21.449], [8.588, 1.355, 23.459], [3.337, 4.853, 23.457], [8.257, 6.606, 21.647], [2.833, 1.952, 11.399], [5.565, 2.852, 19.295], [7.682, 8.217, 13.544], [0.528, 8.354, 23.401], [1.453, 3.455, 17.777], [5.729, 10.104, 21.449], [3.066, 8.187, 18.017], [9.68, 6.043, 17.312], [5.718, 6.765, 19.351], [0.482, 3.103, 21.442], [5.777, 1.353, 23.406], [3.011, 3.104, 21.642], [8.588, 8.356, 23.459], [4.483, 3.102, 23.033], [1.284, 1.406, 19.652], [7.146, 1.355, 21.934], [3.336, 1.354, 23.456], [0.179, 6.356, 11.643], [6.756, 6.994, 14.975], [7.148, 4.854, 21.933], [3.978, 6.274, 18.524], [2.98, 4.874, 17.426], [0.528, 9.875, 19.244], [0.48, 10.102, 21.444], [4.526, 1.054, 18.98], [0.48, 6.604, 21.444], [8.589, 4.856, 23.458], [6.401, 8.453, 16.4], [7.144, 8.355, 21.936], [1.898, 4.852, 21.927], [6.555, 4.833, 19.671], [0.252, 6.574, 19.268], [8.025, 1.353, 17.621], [9.236, 2.776, 18.276], [4.48, 10.103, 23.034], [6.932, 8.354, 19.874], [3.938, 3.442, 18.404], [9.524, 4.987, 19.62], [0.38, 6.393, 15.886], [1.897, 1.354, 21.926], [9.733, 6.604, 23.03], [6.68, 2.894, 17.672], [5.778, 4.853, 23.403], [6.816, 10.096, 17.578], [4.481, 6.602, 23.033], [5.732, 3.103, 21.448], [5.832, 10.064, 19.385], [8.242, 1.523, 15.626], [6.133, 9.515, 14.438], [3.335, 8.353, 23.455], [4.564, 7.692, 13.307], [0.528, 1.354, 23.398], [7.062, 1.285, 19.749], [4.453, 8.514, 16.604], [9.818, 8.316, 19.187], [0.338, 3.354, 19.374], [3.008, 10.104, 21.643], [8.257, 10.104, 21.646], [5.776, 8.353, 23.408], [1.364, 8.368, 13.144], [9.955, 9.729, 15.935], [2.032, 9.954, 17.86], [6.714, 6.767, 17.583], [1.812, 6.978, 12.058], [8.407, 8.882, 15.472], [5.587, 5.194, 13.513], [10.328, 3.129, 14.779], [0.214, -0.018, 14.44], [8.507, 2.892, 14.508], [4.988, 9.422, 13.042], [2.672, 1.607, 17.747], [1.734, 4.85, 15.588], [1.708, 6.618, 17.57], [8.075, 4.728, 17.977], [9.296, 8.982, 12.863], [3.453, 9.89, 12.059], [3.085, 3.694, 11.894], [4.605, 5.032, 16.144], [8.067, 6.571, 12.488], [1.635, 4.961, 19.826], [6.094, 5.285, 15.223], [9.784, 0.105, 17.62]]}, "notes_on_the_results": {"known_limit": "Where our DFT code holds a lanthanide's 4f shell in the core, it uses pslibrary's PAW files with an added f projector. That projector was set by agreement with VASP, so a repeat in VASP isn't wholly independent. "}, "run_times": ["melt and quench of 2 cells with the learned potential PET-MAD, 64 runs (167 atoms): 1,998 to 6,622 s each on 4 vCPUs (AMD EPYC, Intel Xeon).", "r²SCAN relaxation in our DFT code, 128 runs (167 atoms): 124 to 1,223 s each on 16 vCPUs (AMD EPYC, Intel Xeon).", "HSE06 single point in our DFT code, 4 runs (167 atoms): 518 to 1,206 s each on 16 vCPUs (AMD EPYC, Intel Xeon)."]}